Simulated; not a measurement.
{"formula": "C14H13N3O2S", "space_group": "P-1", "property": "electric field gradients and quadrupole couplings", "method": {"name": "r²SCAN+rVV10", "program": "dft", "known_error": "In our tests on 74 crystals, 83 quadrupole couplings of various elements lay typically 10% from the measured ones, and within 25% four times in five, though small ones can be far off."}, "notes": ["The gradients are for atoms at rest. Vzz is the tensor's principal value of largest size. A coupling is the size of eQVzz/h, for the isotope's tabulated quadrupole moment Q (Stone, IAEA, INDC(NDS)-0833, 2021). A site's number counts its element's sites in the structure's order.", "Our tests had no ²H, and no ¹⁴N in a molecule. Where water or a CH₃, NH₃ or NH₄ group turns, a measured coupling is an average, and can be far smaller.", "The remaining notes are on the crystal's structure and ground state.", "In a crystal of molecules, the gap in r²SCAN+rVV10 was typically 35 to 45% narrower than by G₀W₀ in our tests."], "caution": "Some of these results are doubtful; see the notes after them.", "structure": {"cell": {"a": 7.351, "b": 9.475, "c": 10.411, "alpha": 113.67, "beta": 91.67, "gamma": 108.18}, "sites": [["C", "2i", 0.0259, 0.2581, 0.3623], ["C", "2i", 0.0525, 0.2906, 0.1354], ["C", "2i", 0.0473, 0.8172, 0.7976], ["C", "2i", 0.2091, 0.5205, 0.0802], ["C", "2i", 0.2705, 0.3843, 0.8673], ["C", "2i", 0.2809, 0.9383, 0.3621], ["C", "2i", 0.3092, 0.2559, 0.7527], ["C", "2i", 0.3332, 0.5557, 0.9086], ["C", "2i", 0.3559, 0.5686, 0.6762], ["C", "2i", 0.4028, 0.1009, 0.1875], ["C", "2i", 0.412, 0.644, 0.8249], ["C", "2i", 0.4191, 0.6553, 0.597], ["C", "2i", 0.4595, 0.1791, 0.336], ["C", "2i", 0.4676, 0.1898, 0.109], ["H", "2i", 0.0062, 0.6295, 0.5814], ["H", "2i", 0.0287, 0.9357, 0.8526], ["H", "2i", 0.0467, 0.8298, 0.5964], ["H", "2i", 0.1826, 0.2881, 0.3847], ["H", "2i", 0.1414, 0.9213, 0.3064], ["H", "2i", 0.2038, 0.8416, 0.8167], ["H", "2i", 0.2591, 0.9067, 0.4514], ["H", "2i", 0.2563, 0.4423, 0.6232], ["H", "2i", 0.3102, -0.0277, 0.1335], ["H", "2i", 0.3524, 0.8634, 0.2879], ["H", "2i", 0.4012, 0.2986, 0.684], ["H", "2i", 0.3752, 0.5975, 0.4822], ["H", "2i", 0.4237, 0.1302, -0.0059], ["O", "2i", 0.2525, 0.1107, 0.7303], ["O", "2i", 0.4037, 0.1078, 0.4242], ["N", "2i", 0.0971, 0.2371, 0.0092], ["N", "2i", 0.1858, 0.3667, 0.9803], ["N", "2i", 0.2956, 0.6378, 0.0409], ["S", "2i", 0.1202, 0.5072, 0.227]], "relaxed_in": "r²SCAN+rVV10", "starting_structure": "a measured one from the Crystallography Open Database"}, "values": {"sites": {"C1": {"Vzz_1e21_V_per_m2": 0.99, "asymmetry": 0.59}, "C2": {"Vzz_1e21_V_per_m2": -3.04, "asymmetry": 0.09}, "C3": {"Vzz_1e21_V_per_m2": 1.57, "asymmetry": 0.73}, "C4": {"Vzz_1e21_V_per_m2": 1.27, "asymmetry": 0.95}, "C5": {"Vzz_1e21_V_per_m2": 2.92, "asymmetry": 0.36}, "C6": {"Vzz_1e21_V_per_m2": 4.75, "asymmetry": 0.1}, "C7": {"Vzz_1e21_V_per_m2": 4.24, "asymmetry": 0.26}, "C8": {"Vzz_1e21_V_per_m2": -2.01, "asymmetry": 0.94}, "C9": {"Vzz_1e21_V_per_m2": 2.9, "asymmetry": 0.19}, "C10": {"Vzz_1e21_V_per_m2": 2.09, "asymmetry": 0.3}, "C11": {"Vzz_1e21_V_per_m2": 1.7, "asymmetry": 0.72}, "C12": {"Vzz_1e21_V_per_m2": 2.1, "asymmetry": 0.31}, "C13": {"Vzz_1e21_V_per_m2": -3.58, "asymmetry": 0.06}, "C14": {"Vzz_1e21_V_per_m2": 3.21, "asymmetry": 0.1}, "H1": {"Vzz_1e21_V_per_m2": 2.8, "asymmetry": 0.04, "isotope": "2H", "quadrupole_coupling_size_MHz": 0.193, "highest_NQR_line_MHz": 0.147}, "H2": {"Vzz_1e21_V_per_m2": 2.65, "asymmetry": 0.04, "isotope": "2H", "quadrupole_coupling_size_MHz": 0.183, "highest_NQR_line_MHz": 0.139}, "H3": {"Vzz_1e21_V_per_m2": 2.81, "asymmetry": 0.01, "isotope": "2H", "quadrupole_coupling_size_MHz": 0.194, "highest_NQR_line_MHz": 0.146}, "H4": {"Vzz_1e21_V_per_m2": 2.79, "asymmetry": 0.03, "isotope": "2H", "quadrupole_coupling_size_MHz": 0.193, "highest_NQR_line_MHz": 0.146}, "H5": {"Vzz_1e21_V_per_m2": 2.63, "asymmetry": 0.1, "isotope": "2H", "quadrupole_coupling_size_MHz": 0.182, "highest_NQR_line_MHz": 0.141}, "H6": {"Vzz_1e21_V_per_m2": 2.69, "asymmetry": 0.03, "isotope": "2H", "quadrupole_coupling_size_MHz": 0.186, "highest_NQR_line_MHz": 0.141}, "H7": {"Vzz_1e21_V_per_m2": 2.77, "asymmetry": 0.09, "isotope": "2H", "quadrupole_coupling_size_MHz": 0.192, "highest_NQR_line_MHz": 0.148}, "H8": {"Vzz_1e21_V_per_m2": 2.88, "asymmetry": 0.06, "isotope": "2H", "quadrupole_coupling_size_MHz": 0.199, "highest_NQR_line_MHz": 0.153}, "H9": {"Vzz_1e21_V_per_m2": 2.83, "asymmetry": 0.09, "isotope": "2H", "quadrupole_coupling_size_MHz": 0.196, "highest_NQR_line_MHz": 0.151}, "H10": {"Vzz_1e21_V_per_m2": 2.64, "asymmetry": 0.11, "isotope": "2H", "quadrupole_coupling_size_MHz": 0.183, "highest_NQR_line_MHz": 0.142}, "H11": {"Vzz_1e21_V_per_m2": 2.47, "asymmetry": 0.04, "isotope": "2H", "quadrupole_coupling_size_MHz": 0.171, "highest_NQR_line_MHz": 0.13}, "H12": {"Vzz_1e21_V_per_m2": 2.89, "asymmetry": 0.07, "isotope": "2H", "quadrupole_coupling_size_MHz": 0.2, "highest_NQR_line_MHz": 0.153}, "H13": {"Vzz_1e21_V_per_m2": 2.82, "asymmetry": 0.06, "isotope": "2H", "quadrupole_coupling_size_MHz": 0.195, "highest_NQR_line_MHz": 0.149}, "O1": {"Vzz_1e21_V_per_m2": -17.9, "asymmetry": 0.2, "isotope": "17O", "quadrupole_coupling_size_MHz": 11.1, "highest_NQR_line_MHz": 3.29}, "O2": {"Vzz_1e21_V_per_m2": 17.0, "asymmetry": 0.65, "isotope": "17O", "quadrupole_coupling_size_MHz": 10.5, "highest_NQR_line_MHz": 2.95}, "N1": {"Vzz_1e21_V_per_m2": -8.64, "asymmetry": 0.9, "Vzz_axis": "at 39° to its shortest bond (to C)", "isotope": "14N", "quadrupole_coupling_size_MHz": 4.27, "highest_NQR_line_MHz": 4.17}, "N2": {"Vzz_1e21_V_per_m2": -6.37, "asymmetry": 0.69, "Vzz_axis": "at 89° to its shortest bond (to N)", "isotope": "14N", "quadrupole_coupling_size_MHz": 3.15, "highest_NQR_line_MHz": 2.9}, "N3": {"Vzz_1e21_V_per_m2": -7.36, "asymmetry": 0.42, "Vzz_axis": "at 51° to its shortest bond (to C)", "isotope": "14N", "quadrupole_coupling_size_MHz": 3.64, "highest_NQR_line_MHz": 3.11}, "S": {"Vzz_1e21_V_per_m2": 16.9, "asymmetry": 0.85, "isotope": "33S", "quadrupole_coupling_size_MHz": 28.4, "highest_NQR_line_MHz": 15.8}}}, "ground_state": {"method": "r²SCAN+rVV10", "program": "dft", "energy_above_hull_meV_per_atom": 267, "magnetic_order": "none"}, "notes_on_the_results": {"notes": ["By Löwdin's projections, N1's p orbital along the axis of Vzz holds 1.52 electrons, and the two across it 1.11 each on average; N2's p orbital along the axis of Vzz holds 1.46 electrons, and the two across it 1.14 each on average; N3's p orbital along the axis of Vzz holds 1.56 electrons, and the two across it 1.18 each on average. These counts move charge from anions to cations, so they compare only between sites with like neighbours, and to about 0.03 electron. In our tests such counts followed large changes of a gradient, but not always those of about 10%.", "Where the asymmetry is near 1, Vzz's sign and axis say little.", "The remaining notes are on the crystal's structure and ground state.", "Its volume ends 7% smaller than in the measured structure from which it began. The calculation leaves out thermal and zero-point expansion."]}, "run_times": {"this_property": ["r²SCAN+rVV10 single point with electric field gradients (66 atoms, 72 k-points): 23 s on 16 vCPUs (AMD EPYC).", "r²SCAN+rVV10 single point (66 atoms, 72 k-points): 89 s on 16 vCPUs (Intel Xeon).", "Together these used 30 vCPU-minutes."]}}